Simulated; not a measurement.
{"formula": "Cu8ZnGe2", "space_group": "Immm", "property": "optical response and colour of a metal", "method": {"name": "r²SCAN", "program": "dft", "known_error": "In our tests on 21 metals, its reflectance near 633 nm missed the measured one by 4 percentage points in the median, but by 19 to 28 in copper, TiN and AuAl₂, and in an earlier test by 38 in VN."}, "notes": ["The spectrum is that of independent particles, without local fields or spin–orbit coupling. The free electrons' damping isn't calculated, but taken as 0.1 eV. The transitions between bands are smeared by 0.1 eV, and their lifetimes, which would smooth peaks and dips, are left out.", "A reflectance is a flat surface's at normal incidence, and the colour is that of its mirror reflection in daylight. They and ε are means over polarisations. The film is free-standing and has that mean ε, and the sunlight is AM1.5G. The sphere is far smaller than the wavelength, and a value for a range is a mean over photon energy.", "r²SCAN puts the filled d bands of Cu too high, so any transitions from them begin too low, in a true metal by some tenths of an eV.", "The lowest plasmon is taken as the first energy at which ε₁ rises through zero with an ε₂ under 2, or under 5 if that zero is sharp. The strongest peak of energy loss can lie far higher. Over 8 eV ε₁ often grazes zero, so the plasmon can be many eV wide, and another zero could have counted. Its energy hasn't been tested against measurement."], "structure": {"cell": {"a": 3.842, "b": 6.493, "c": 11.292}, "sites": [["Cu", "4g", 0, 0.2768, 0], ["Cu", "4i", 0, 0, 0.1588], ["Cu", "8l", 0, 0.2322, 0.3416], ["Zn", "2b", 0, 0.5, 0.5], ["Ge", "4j", 0.5, 0, 0.3233]], "relaxed_in": "r²SCAN", "starting_structure": "a calculated one from the Alexandria database"}, "values": {"unscreened_plasma_energy_of_free_electrons_eV": 6.55, "least_unscreened_plasma_energy_over_polarisations_eV": 6.09, "polarisation_of_plasmon_and_onset": "along a", "lowest_plasmon_eV": 14.89, "interband_onset_eV": null, "reflectance_percent": {"450 nm": 47, "550 nm": 61, "633 nm": 78, "650 nm": 80}, "permittivity_at_633_nm": {"ε1": -14, "ε2": 7.9}, "interband_ε2": {"0.5 eV": 104, "0.75 eV": 56, "1 eV": 46, "1.25 eV": 27, "1.5 eV": 15, "2 eV": 7.2, "3 eV": 9.9, "5 eV": 7.2}, "plasmonic_quality_−ε1/ε2_at_633_nm": 1.7, "colour_CIELAB": {"L*": 84, "a*": 8, "b*": 15, "C*": 17}, "sunlight_absorbed_by_an_opaque_piece_percent": 26, "daylight_through_a_10_nm_film_percent": 42, "width_of_hyperbolic_range_eV": 0.0, "absorption_of_a_small_sphere_in_water_um2_per_um3": {"400 to 700 nm": 24, "700 to 1350 nm": 2.2}, "mean_interband_ε2_from_800_to_2500_nm": 46}, "ground_state": {"method": "r²SCAN", "program": "dft", "energy_above_hull_meV_per_atom": 61, "magnetic_order": "none"}, "notes_on_the_results": {"notes": ["The free electrons' plasma energy is 6.55 eV (7.3 along a, 6.2 along b and 6.1 along c). The plasmon is given for light polarised along a, where the crystal conducts best. That polarisation's ε₁ first rises through zero at 2.65 eV, but with an ε₂ of 7.6 that is too damped to count as a plasmon. The lowest zero that is sharp, or has little loss, is the plasmon at 14.89 eV.", "Up to 8 eV, the mean ε₂ of the transitions between bands has a local peak of 11 at 3.2 eV. For light polarised along a, the ε₂ of the transitions between bands is already over 1 at 0.3 eV, the lowest energy that is looked at, so no onset is given. A clear window, in which it stays under 1 just above the plasmon, is looked for only where the plasmon lies under 5 eV.", "At 633 nm, depending on the polarisation, it reflects 81% along a, 78% along b and 76% along c, a contrast of 5 points.", "The absorption of a small sphere of it in water has no strong, clear peak between 0.5 and 5 eV, but rises to 72 μm² per μm³ by 5 eV. The sphere's plasmon needs ε₁ near −3.5 and a small ε₂.", "From 2.65 eV to 3.23 eV, ε₁ is negative for one polarisation and positive for another, and that is the widest of several such stretches. But to count as hyperbolic it has to be larger in size than ε₂ in both, and no such range is 0.05 eV wide. Within that stretch it comes nearest at 3.00 eV, where ε is 1.5 + 10i along a, −2.6 + 12i along b and −2.8 + 8.8i along c."]}, "run_times": {"this_property": ["r²SCAN single point with independent-particle optics (11 atoms, 480 k-points, 240-point k-mesh for the optics, 143 bands, k·p interpolation between the k-points): 2.6 min on 4 vCPUs (Intel Xeon)."]}}